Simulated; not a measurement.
{"formula": "Sr3LaB24", "space_group": "Cmmm", "property": "electric field gradients and quadrupole couplings", "method": {"name": "r²SCAN", "program": "dft", "known_error": "In our tests on 74 crystals, 83 quadrupole couplings of various elements lay typically 10% from the measured ones, and within 25% four times in five, though small ones can be far off."}, "notes": ["The gradients are for atoms at rest. Vzz is the tensor's principal value of largest size. A coupling is the size of eQVzz/h, for the isotope's tabulated quadrupole moment Q (Stone, IAEA, INDC(NDS)-0833, 2021). A site's number counts its element's sites in the structure's order."], "caution": "Some of these results are doubtful; see the notes after them.", "values": {"sites": {"Sr1": {"Vzz_1e21_V_per_m2": null}, "Sr2": {"Vzz_1e21_V_per_m2": -0.02}, "La": {"Vzz_1e21_V_per_m2": null}, "B1": {"Vzz_1e21_V_per_m2": -1.1, "asymmetry": 0.01, "Vzz_axis": "along a (towards a neighbouring B)", "isotope": "11B", "quadrupole_coupling_size_MHz": 1.08, "highest_NQR_line_MHz": 0.54}, "B2": {"Vzz_1e21_V_per_m2": -1.06, "asymmetry": 0.1, "Vzz_axis": "along a (towards a neighbouring B)", "isotope": "11B", "quadrupole_coupling_size_MHz": 1.04, "highest_NQR_line_MHz": 0.52}, "B3": {"Vzz_1e21_V_per_m2": -1.08, "asymmetry": 0.04, "Vzz_axis": "along a (towards a neighbouring B)", "isotope": "11B", "quadrupole_coupling_size_MHz": 1.06, "highest_NQR_line_MHz": 0.531}, "B4": {"Vzz_1e21_V_per_m2": -1.08, "asymmetry": 0.01, "Vzz_axis": "towards a neighbouring B", "isotope": "11B", "quadrupole_coupling_size_MHz": 1.06, "highest_NQR_line_MHz": 0.529}, "B5": {"Vzz_1e21_V_per_m2": -1.08, "asymmetry": 0.07, "Vzz_axis": "towards a neighbouring B", "isotope": "11B", "quadrupole_coupling_size_MHz": 1.06, "highest_NQR_line_MHz": 0.53}}}, "structure": {"cell": {"a": 8.351, "b": 11.811, "c": 5.904}, "sites": [["Sr", "2a", 0, 0, 0], ["Sr", "4j", 0, 0.2491, 0.5], ["La", "2b", 0.5, 0, 0], ["B", "4h", 0.1014, 0, 0.5], ["B", "4h", 0.3991, 0, 0.5], ["B", "8p", 0.1011, 0.2496, 0], ["B", "16r", 0.2496, 0.3244, 0.1489], ["B", "16r", 0.2495, 0.4256, 0.3511]], "relaxed_in": "r²SCAN", "starting_structure": "a guess, made by putting other elements into another crystal's structure, and relaxing or resizing it with learned potentials"}, "ground_state": {"method": "r²SCAN", "program": "dft", "energy_above_hull_meV_per_atom": 0, "magnetic_order": "none"}, "notes_on_the_results": {"notes": ["In 10²¹ V/m², Vzz comes out as −0.12 (asymmetry 0.17) at Sr1 and −0.31 (asymmetry 0.31) at La. That isn't given as a value, since it changes much with the k-points.", "By Löwdin's projections, B1's p orbital along the axis of Vzz holds 0.91 electrons, and the two across it 0.77 each on average; B3's p orbital along the axis of Vzz holds 0.91 electrons, and the two across it 0.78 each on average; B5's p orbital along the axis of Vzz holds 0.91 electrons, and the two across it 0.78 each on average. These counts move charge from anions to cations, so they compare only between sites with like neighbours, and to about 0.03 electron. In our tests an imbalance of under 0.2 electron followed the gradient poorly.", "At Sr2, a coarser mesh of k-points may change the gradient by up to a quarter, or by 0.04 × 10²¹ V/m² where it is small.", "At Sr2 the asymmetry comes out as 0.28, and 87Sr's coupling and highest NQR line as 0.118 and 0.019 MHz. Only Vzz is given as a value, and it shows only that the gradient is near zero, since in a metal so small a one may be mostly the k-mesh's noise."]}, "run_times": {"this_property": ["r²SCAN single point with electric field gradients, 2 runs (28 atoms): 9 s (192 k-points) and 11 s (360 k-points) on 16 vCPUs (AMD EPYC).", "r²SCAN single point (28 atoms, 288 k-points): 16 s on 16 vCPUs (AMD EPYC).", "Together these used 9.6 vCPU-minutes."]}}